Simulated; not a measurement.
{"formula": "La4CoSnSb", "space_group": "Cmcm", "property": "optical response and colour of a metal", "method": {"name": "r²SCAN", "program": "dft", "known_error": "In our tests on 21 metals, its reflectance near 633 nm missed the measured one by 4 percentage points in the median, but by 19 to 28 in copper, TiN and AuAl₂, and in an earlier test by 38 in VN."}, "notes": ["The spectrum is that of independent particles, without local fields or spin–orbit coupling. The free electrons' damping isn't calculated, but taken as 0.1 eV. The transitions between bands are smeared by 0.1 eV, and their lifetimes, which would smooth peaks and dips, are left out.", "A reflectance is a flat surface's at normal incidence, and the colour is that of its mirror reflection in daylight. They and ε are means over polarisations. The film is free-standing and has that mean ε, and the sunlight is AM1.5G. The sphere is far smaller than the wavelength, and a value for a range is a mean over photon energy. The dip is the lowest clear local minimum from 390 to 750 nm, and its place is only rough.", "r²SCAN misplaces the f levels of La, so the transitions from or to them are unreliable.", "The lowest plasmon is taken as the first energy at which ε₁ rises through zero with an ε₂ under 2, or under 5 if that zero is sharp. The strongest peak of energy loss can lie far higher. Over 8 eV ε₁ often grazes zero, so the plasmon can be many eV wide, and another zero could have counted. Its energy hasn't been tested against measurement.", "The remaining notes are on the crystal's structure and ground state.", "r²SCAN puts the magnetic metals Cr, Fe and Co too low in energy beside many of their compounds, so one that has been made can seem unstable, most of all where that element is among its competing phases."], "structure": {"cell": {"a": 7.057, "b": 17.707, "c": 7.064}, "sites": [["La", "4c", 0, 0.0756, 0.25], ["La", "4c", 0, 0.4218, 0.25], ["La", "8d", 0.25, 0.25, 0], ["Co", "4c", 0, 0.251, 0.25], ["Sn", "4c", 0, 0.8908, 0.25], ["Sb", "4c", 0, 0.6089, 0.25]], "relaxed_in": "r²SCAN", "starting_structure": "a calculated one from the Alexandria database"}, "values": {"unscreened_plasma_energy_of_free_electrons_eV": 2.32, "least_unscreened_plasma_energy_over_polarisations_eV": 1.6, "polarisation_of_plasmon_and_onset": "along c", "lowest_plasmon_eV": 11.04, "interband_onset_eV": null, "reflectance_percent": {"450 nm": 40, "550 nm": 46, "633 nm": 44, "650 nm": 44}, "permittivity_at_633_nm": {"ε1": 5.9, "ε2": 15}, "dip_in_reflectance": {"wavelength_nm": 440, "reflectance_percent": 40}, "interband_ε2": {"0.5 eV": 40, "0.75 eV": 23, "1 eV": 19, "1.25 eV": 18, "1.5 eV": 20, "2 eV": 15, "3 eV": 12, "5 eV": 9.2}, "colour_CIELAB": {"L*": 73, "a*": -2, "b*": 4, "C*": 5}, "sunlight_absorbed_by_an_opaque_piece_percent": 53, "daylight_through_a_10_nm_film_percent": 30, "width_of_hyperbolic_range_eV": 0.0, "absorption_of_a_small_sphere_in_water_um2_per_um3": {"400 to 700 nm": 15, "700 to 1350 nm": 6.0}, "mean_interband_ε2_from_800_to_2500_nm": 22}, "ground_state": {"method": "r²SCAN", "program": "dft", "energy_above_hull_meV_per_atom": 28, "magnetic_order": "none"}, "notes_on_the_results": {"notes": ["The free electrons' plasma energy is 2.32 eV (2.6 along a, 1.6 along b and 2.6 along c). The plasmon is given for light polarised along c, where the crystal conducts best. That polarisation's ε₁ first rises through zero at 0.33 eV, but with an ε₂ of 53 that is too damped to count as a plasmon. The lowest zero that is sharp, or has little loss, is the plasmon at 11.04 eV.", "Up to 8 eV, the mean ε₂ of the transitions between bands has a local peak of 45 at 0.4 eV. For light polarised along c, the ε₂ of the transitions between bands is already over 1 at 0.3 eV, the lowest energy that is looked at, so no onset is given. A clear window, in which it stays under 1 just above the plasmon, is looked for only where the plasmon lies under 5 eV.", "At 633 nm, depending on the polarisation, it reflects 43% along a, 46% along b and 43% along c, a contrast of 3 points.", "The absorption of a small sphere of it in water has no strong, clear peak between 0.5 and 5 eV, but rises to 57 μm² per μm³ by 5 eV. The sphere's plasmon needs ε₁ near −3.5 and a small ε₂.", "From 4.37 eV to 4.77 eV, ε₁ is negative for one polarisation and positive for another, and that is the widest of several such stretches. But to count as hyperbolic it has to be larger in size than ε₂ in both, and no such range is 0.05 eV wide. Within that stretch it comes nearest at 4.56 eV, where ε is −0.91 + 12i along a, 0.83 + 8.1i along b and −1.1 + 11i along c."]}, "run_times": {"this_property": ["r²SCAN single point with independent-particle optics (14 atoms, 144 k-points, 36-point k-mesh for the optics, 315 bands, k·p interpolation between the k-points): 5.6 min on 4 vCPUs (AMD EPYC)."]}}